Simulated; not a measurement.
{"series": "K on Ge's site in different crystals", "what_changes": "the host, in order of its band gap", "about": "These values are gathered from the members' own records, and the series may have further members that aren't given here. A pair of members is compared in the methods that have both. The methods disagree on it if two put it in opposite orders, each by more than any stated margin, and it's otherwise too close to tell if one is within that margin. Signs are counted likewise. A percentage is null where the mean size is within the margin. Agreement between methods doesn't show that they're right.", "quantities": [{"quantity": "the donor level, at which it stops being positive, in eV below the conduction-band bottom", "methods_and_checks": ["Each member is one guest atom in a supercell at one k-point, corrected for the cell's size, and usually by a larger cell in r²SCAN, which in narrow gaps has four. With VASP its structures were searched for in PBEsol and relaxed in r²SCAN, with rVV10 where that is named. The hybrids HSE06 and DD-RSH-CAM, in our DFT code, start mainly from those and from each other's, and r²SCAN's levels are set against HSE06's band edges, so the three aren't independent. Spin–orbit coupling is left out. Where an element has several sites, members may be on different ones. A value that isn't settled is left out, and the members' own records have further doubts. On 104 measured levels r²SCAN was 14% of the gap off on average, which passed our mark. It missed on 3d metals on a site and in Ge. On 105 measured levels HSE06 was 13% of the gap off on average, which passed our mark. It missed on 3d metals on a site, on interstitials and in Ge. On 98 measured levels DD-RSH-CAM was 16% of the gap off on average, which passed our mark. It missed on 3d metals on a site, on interstitials, in Ge, on single acceptors, on interstitial hydrogen and on 3d metals. The tests of the method as it's run here weren't blind: the calculation, and our rules for which values count, were refined after results on those cases had been seen, though nothing was fitted to them. In earlier blind tests against measurement, all three passed our mark on hydrogen and missed it on single donors, and r²SCAN passed it on 3d metals and missed it on single acceptors. A level in the gap is never negative, so the tally of signs says nothing here."], "members": [{"member": "Ge (Fd-3m)", "note": "None is counted, though there may be one, in each method."}, {"member": "GeTe (R3m)", "note": "None was found in each method."}, {"member": "GeSi3 (P-4m2)", "note": "None is counted, though there may be one, in r²SCAN.", "HSE06": 0.52, "DD-RSH-CAM": 0.42}, {"member": "GeSi (F-43m)", "note": "None is counted, though there may be one, in DD-RSH-CAM.", "r²SCAN": 1.03, "HSE06": 1.09}, {"member": "Ge4Se3S (P-1)", "note": "None was found in each method."}, {"member": "Ge4SeS3 (P-1)", "note": "None was found in each method."}, {"member": "GeO2 (P4_2/mnm)", "note": "It is (+2/−1) in HSE06 and DD-RSH-CAM. It isn't settled in r²SCAN. In HSE06 and DD-RSH-CAM a state came from a start with a further trapped hole, which r²SCAN wasn't given.", "HSE06": 2.88, "DD-RSH-CAM": 3.38}], "agreement": {"margin": 0.05, "all methods": {"on_each_member's_sign": {"agree": 3, "disagree": 0}, "on_each_pair's_order": {"agree": 1, "disagree": 0}}, "DD-RSH-CAM against HSE06": {"on_each_member's_sign": {"agree": 2, "disagree": 0}, "on_each_pair's_order": {"agree": 1, "disagree": 0}, "mean_difference": 0.2, "mean_absolute_difference_as_percent_of_the_mean_size": 17.6, "mean_absolute_difference_in_changes_between_members_as_percent_of_their_mean_size": 25.4}}}, {"quantity": "the acceptor level, at which it turns negative, in eV above the valence-band top", "methods_and_checks": ["Each member is one guest atom in a supercell at one k-point, corrected for the cell's size, and usually by a larger cell in r²SCAN, which in narrow gaps has four. With VASP its structures were searched for in PBEsol and relaxed in r²SCAN, with rVV10 where that is named. The hybrids HSE06 and DD-RSH-CAM, in our DFT code, start mainly from those and from each other's, and r²SCAN's levels are set against HSE06's band edges, so the three aren't independent. Spin–orbit coupling is left out. Where an element has several sites, members may be on different ones. A value that isn't settled is left out, and the members' own records have further doubts. On 104 measured levels r²SCAN was 14% of the gap off on average, which passed our mark. It missed on 3d metals on a site and in Ge. On 105 measured levels HSE06 was 13% of the gap off on average, which passed our mark. It missed on 3d metals on a site, on interstitials and in Ge. On 98 measured levels DD-RSH-CAM was 16% of the gap off on average, which passed our mark. It missed on 3d metals on a site, on interstitials, in Ge, on single acceptors, on interstitial hydrogen and on 3d metals. The tests of the method as it's run here weren't blind: the calculation, and our rules for which values count, were refined after results on those cases had been seen, though nothing was fitted to them. In earlier blind tests against measurement, all three passed our mark on hydrogen and missed it on single donors, and r²SCAN passed it on 3d metals and missed it on single acceptors. A level in the gap is never negative, so the tally of signs says nothing here."], "members": [{"member": "Ge (Fd-3m)", "note": "A hydrogen-like model gives it in each method.", "r²SCAN": 0.01, "HSE06": 0.01, "DD-RSH-CAM": 0.01}, {"member": "GeTe (R3m)", "note": "A hydrogen-like model gives it in each method.", "r²SCAN+rVV10": 0.0, "HSE06": 0.0, "DD-RSH-CAM": 0.0}, {"member": "GeSi3 (P-4m2)", "r²SCAN": 0.64, "HSE06": 0.57, "DD-RSH-CAM": 0.51}, {"member": "GeSi (F-43m)", "r²SCAN": 0.74, "HSE06": 0.7, "DD-RSH-CAM": 0.65}, {"member": "Ge4Se3S (P-1)", "note": "A hydrogen-like model gives it in each method.", "r²SCAN+rVV10": 0.04, "HSE06": 0.04, "DD-RSH-CAM": 0.04}, {"member": "Ge4SeS3 (P-1)", "note": "A hydrogen-like model gives it in each method.", "r²SCAN+rVV10": 0.04, "HSE06": 0.04, "DD-RSH-CAM": 0.04}, {"member": "GeO2 (P4_2/mnm)", "note": "It is (+2/−1) in HSE06 and DD-RSH-CAM. It isn't settled in r²SCAN. In HSE06 and DD-RSH-CAM a state came from a start with a further trapped hole, which r²SCAN wasn't given.", "HSE06": 0.9, "DD-RSH-CAM": 1.81}], "agreement": {"margin": 0.05, "all methods": {"on_each_member's_sign": {"agree": 3, "disagree": 0, "too_close_to_tell": 4}, "on_each_pair's_order": {"agree": 15, "disagree": 0, "too_close_to_tell": 6}}, "DD-RSH-CAM against HSE06": {"on_each_member's_sign": {"agree": 3, "disagree": 0, "too_close_to_tell": 4}, "on_each_pair's_order": {"agree": 15, "disagree": 0, "too_close_to_tell": 6}, "mean_difference": 0.114, "mean_absolute_difference_as_percent_of_the_mean_size": 45.1, "mean_absolute_difference_in_changes_between_members_as_percent_of_their_mean_size": 65.3}, "r²SCAN against HSE06": {"on_each_member's_sign": {"agree": 2, "disagree": 0, "too_close_to_tell": 1}, "on_each_pair's_order": {"agree": 3, "disagree": 0}, "mean_difference": 0.0367, "mean_absolute_difference_as_percent_of_the_mean_size": 8.6, "mean_absolute_difference_in_changes_between_members_as_percent_of_their_mean_size": 10.1}, "r²SCAN+rVV10 against HSE06": {"on_each_member's_sign": {"agree": 0, "disagree": 0, "too_close_to_tell": 3}, "on_each_pair's_order": {"agree": 0, "disagree": 0, "too_close_to_tell": 3}, "mean_difference": 0.0, "mean_absolute_difference_as_percent_of_the_mean_size": null, "mean_absolute_difference_in_changes_between_members_as_percent_of_their_mean_size": null}}}, {"quantity": "formation energy from the elements at 0 K, with the Fermi level in mid-gap, in eV", "methods_and_checks": ["The guest comes from its element at 0 K, and any atom that it replaces returns to its own, so no compound limits their chemical potentials. The Fermi level is in the middle of HSE06's gap, and each method has its own lowest charge there. The elements have r²SCAN's structures and magnetic orders in each method, but for weak moments and moves worth under 0.05 eV, and any change that r²SCAN found in a larger supercell is added in each. Unless it's noted otherwise, the r²SCAN and rev-vdW-DF2 values are VASP's, shifted by our DFT code's difference from it on single points in r²SCAN. The HSE06 value comes from the same code and supercells as its levels, with no dispersion forces. The rev-vdW-DF2 value comes from single points in VASP on r²SCAN's structures and spins, at each charge within 0.5 eV of the lowest in r²SCAN. HSE06's and rev-vdW-DF2's formation energies haven't been checked against measurements."], "members": [{"member": "Ge (Fd-3m)", "r²SCAN": 3.5, "HSE06": 3.94, "rev-vdW-DF2": 2.62}, {"member": "GeTe (R3m)", "r²SCAN+rVV10": -1.66, "HSE06": -1.42, "rev-vdW-DF2": -1.17}, {"member": "GeSi3 (P-4m2)", "note": "The charge in mid-gap is 0 in r²SCAN, 0 in HSE06, +1 in rev-vdW-DF2.", "r²SCAN": 4.6, "HSE06": 4.96, "rev-vdW-DF2": 4.09}, {"member": "GeSi (F-43m)", "r²SCAN": 4.56, "HSE06": 4.93, "rev-vdW-DF2": 3.87}, {"member": "Ge4Se3S (P-1)", "r²SCAN+rVV10": -2.02, "HSE06": -1.71, "rev-vdW-DF2": -1.5}, {"member": "Ge4SeS3 (P-1)", "r²SCAN+rVV10": -2.06, "HSE06": -1.76, "rev-vdW-DF2": -1.55}, {"member": "GeO2 (P4_2/mnm)", "note": "The charge in mid-gap is −2 in r²SCAN, −3 in HSE06. The shift of VASP's values is 0.40 eV downwards. In HSE06 and DD-RSH-CAM a state came from a start with a further trapped hole, which r²SCAN wasn't given.", "r²SCAN": 9.78, "HSE06": 10.11}], "agreement": {"margin": 0.1, "all methods": {"on_each_member's_sign": {"agree": 7, "disagree": 0}, "on_each_pair's_order": {"agree": 16, "disagree": 0, "too_close_to_tell": 2}}, "rev-vdW-DF2 against HSE06": {"on_each_member's_sign": {"agree": 6, "disagree": 0}, "on_each_pair's_order": {"agree": 13, "disagree": 0, "too_close_to_tell": 2}, "mean_difference": -0.43, "mean_absolute_difference_as_percent_of_the_mean_size": 20.9, "mean_absolute_difference_in_changes_between_members_as_percent_of_their_mean_size": 21.6}, "r²SCAN against HSE06": {"on_each_member's_sign": {"agree": 4, "disagree": 0}, "on_each_pair's_order": {"agree": 5, "disagree": 0, "too_close_to_tell": 1}, "mean_difference": -0.375, "mean_absolute_difference_as_percent_of_the_mean_size": 6.3, "mean_absolute_difference_in_changes_between_members_as_percent_of_their_mean_size": 1.8}, "r²SCAN+rVV10 against HSE06": {"on_each_member's_sign": {"agree": 3, "disagree": 0}, "on_each_pair's_order": {"agree": 2, "disagree": 0, "too_close_to_tell": 1}, "mean_difference": -0.283, "mean_absolute_difference_as_percent_of_the_mean_size": 17.4, "mean_absolute_difference_in_changes_between_members_as_percent_of_their_mean_size": 20.6}}}]}